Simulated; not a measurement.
{"formula": "Pd7AuSe2", "space_group": "I4/mmm", "property": "Mössbauer parameters", "of": {"nucleus": "197Au"}, "method": {"name": "r²SCAN", "program": "dft", "known_error": "Those of linear gold(I) were 11 to 38% too small, and those of square-planar gold(III) up to 1.9 mm/s off, most of all where the measured one is near zero."}, "notes": ["Spin–orbit coupling is left out, which can move the gradients at and beside Au. In our tests it moved some heavy elements' by next to nothing, and Bi's in Bi₂Se₃ by over half."], "structure": {"cell": {"a": 4.028, "c": 20.653}, "sites": [["Pd", "2a", 0, 0, 0], ["Pd", "4d", 0, 0.5, 0.25], ["Pd", "8g", 0, 0.5, 0.0965], ["Au", "2b", 0, 0, 0.5], ["Se", "4e", 0, 0, 0.1696]], "relaxed_in": "r²SCAN", "starting_structure": "a calculated one from the Alexandria database"}, "values": {"sites": {"Au": {"isomer_shift_mm_per_s": null, "quadrupole_splitting_mm_per_s": 0.09, "Vzz_1e21_V_per_m2": 0.87, "asymmetry": 0, "Vzz_axis": "along c"}}}, "ground_state": {"method": "r²SCAN", "program": "dft", "energy_above_hull_meV_per_atom": 67, "magnetic_order": "none"}, "notes_on_the_results": {"notes": ["The parameters are for atoms at rest. Velocities are for the γ ray of 77.3 keV. The splitting has the sign of eQVzz, for the ground level's tabulated quadrupole moment Q of +547 mb (Stone, IAEA, INDC(NDS)-0833, 2021).", "At Au the isomer shift comes out as +0.63 mm/s.", "At Au, a coarser mesh of k-points changes the quadrupole splitting by 0.02 mm/s.", "By Löwdin's projections in the DFT code, Au's d orbitals hold 9.76 electrons, and dxy + dx²−y² − (dxz + dyz)/2 − dz² is 0.00, with z along the axis of Vzz. These counts move charge from anions to cations, so they compare only between sites with like neighbours, and to about 0.03 electron. A positive imbalance makes Vzz more positive, but uneven p orbitals, which aren't counted, often outweigh it.", "The isomer shift is against a source in Pt, from the density at the nucleus by a straight line that is fitted to the measured shifts of 12 sites. It misses those by nearly a fifth of their range, so the shift isn't given as a value."]}, "run_times": {"this_property": ["r²SCAN single point with electric field gradients (10 atoms, 2,700 k-points): 2.3 min on 4 vCPUs (Intel Xeon).", "r²SCAN single point with electric field gradients on a coarser k-mesh as a check (10 atoms, 1,152 k-points): 86 s on 4 vCPUs (Intel Xeon).", "r²SCAN single point (10 atoms, 576 k-points): 35 s on 4 vCPUs (Intel Xeon).", "Together these used 17 vCPU-minutes."]}}